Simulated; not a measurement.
{"series": "Binding of H₂PO₄⁻, to give M(III) with 1 × phosphate, at a net charge of +2", "what_changes": "the element M", "about": "These values are gathered from the members' own records, and the series may have further members that aren't given here. A pair of members is compared in the methods that have both. The methods disagree on it if two put it in opposite orders, each by more than any stated margin, and it's otherwise too close to tell if one is within that margin. Signs are counted likewise. A percentage is null where the mean size is within the margin. Agreement between methods doesn't show that they're right.", "quantities": [{"quantity": "log₁₀ K of binding, with 12 outer waters", "methods_and_checks": ["Single points in def2-TZVPD and SMD water, with any CCSD(T) in a local approximation (DLPNO) and near its basis limit, on B3LYP-D4's structures and vibrations of the lowest forms that a learned potential proposed, at 25 °C. Any CCSD(T) has ωB97M-V's outer waters. All methods share their arrangements, which scatter by about 6 kJ/mol a solute, so small differences between members may be chance. Against 553 binding constants that were measured, or follow from measured constants, ωB97M-V's values with 12 outer waters were 2.5 powers of ten off on average (50% of their mean size), with a mean error of +1.8. The other methods' average misses were: PBE0-D3(BJ) 3.3, r²SCAN-D4 2.9, CCSD(T) 2.5 (on 131). Between like-charged cases that differ only in the ion or the ligand, the 2741 changes were off by 67% of their measured mean size, and 92% of the 1754 of a power of ten or more had the right sign. Within one oxidation state, the 2708 changes were off by 67% of their measured mean size, and 92% of the 1736 of a power of ten or more had the right sign. The check of ωB97M-V, whose marks were 2 powers of ten, 50% and 85%, was missed."], "members": [{"member": "Sc", "note": "[Sc(H₂O)₇]³⁺ + H₂PO₄⁻ ⇌ [Sc(H₂PO₄)(H₂O)₅]²⁺ + 2 H₂O.", "ωB97M-V": 3.8, "PBE0-D3(BJ)": 6.5, "r²SCAN-D4": 3.7, "CCSD(T)": 4.5}, {"member": "Ti", "note": "[Ti(H₂O)₆]³⁺ + H₂PO₄⁻ ⇌ [Ti(H₂PO₄)(H₂O)₅]²⁺ + H₂O.", "ωB97M-V": 0.7, "PBE0-D3(BJ)": 0.5, "r²SCAN-D4": -0.8}, {"member": "V", "note": "[V(H₂O)₆]³⁺ + H₂PO₄⁻ ⇌ [V(H₂PO₄)(H₂O)₅]²⁺ + H₂O.", "ωB97M-V": -0.3, "PBE0-D3(BJ)": 1.2, "r²SCAN-D4": 0.2}, {"member": "Cr", "note": "[Cr(H₂O)₆]³⁺ + H₂PO₄⁻ ⇌ [Cr(H₂PO₄)(H₂O)₅]²⁺ + H₂O.", "ωB97M-V": 2.5, "PBE0-D3(BJ)": 2.4, "r²SCAN-D4": 1.2}, {"member": "Mn", "note": "[Mn(H₂O)₆]³⁺ + H₂PO₄⁻ ⇌ [Mn(H₂PO₄)(H₂O)₅]²⁺ + H₂O.", "ωB97M-V": 2.3, "PBE0-D3(BJ)": 2.8, "r²SCAN-D4": 1.4}, {"member": "Co", "note": "[Co(H₂O)₆]³⁺ + H₂PO₄⁻ ⇌ [Co(H₂PO₄)(H₂O)₅]²⁺ + H₂O. Its record lists a doubt.", "ωB97M-V": 3.1, "PBE0-D3(BJ)": 3.2, "r²SCAN-D4": 2.7, "CCSD(T)": 3.7}, {"member": "Ga", "note": "[Ga(H₂O)₆]³⁺ + H₂PO₄⁻ ⇌ [Ga(H₂PO₄)(H₂O)₅]²⁺ + H₂O.", "ωB97M-V": 3.1, "PBE0-D3(BJ)": 3.8, "r²SCAN-D4": 2.5, "CCSD(T)": 3.7}, {"member": "Y", "note": "[Y(H₂O)₈]³⁺ + H₂PO₄⁻ ⇌ [Y(H₂PO₄)(H₂O)₇]²⁺ + H₂O.", "ωB97M-V": 2.6, "PBE0-D3(BJ)": 3.9, "r²SCAN-D4": 1.9}, {"member": "Mo", "note": "[Mo(H₂O)₆]³⁺ + H₂PO₄⁻ ⇌ [Mo(H₂PO₄)(H₂O)₅]²⁺ + H₂O.", "ωB97M-V": 3.7, "PBE0-D3(BJ)": 3.9, "r²SCAN-D4": 2.8}, {"member": "Ru", "note": "[Ru(H₂O)₆]³⁺ + H₂PO₄⁻ ⇌ [Ru(H₂PO₄)(H₂O)₅]²⁺ + H₂O.", "ωB97M-V": 3.1, "PBE0-D3(BJ)": 3.5, "r²SCAN-D4": 2.4}, {"member": "In", "note": "[In(H₂O)₆]³⁺ + H₂PO₄⁻ ⇌ [In(H₂PO₄)(H₂O)₅]²⁺ + H₂O.", "ωB97M-V": 1.9, "PBE0-D3(BJ)": 1.9, "r²SCAN-D4": 1.2, "CCSD(T)": 2.5}, {"member": "La", "note": "[La(H₂O)₉]³⁺ + H₂PO₄⁻ ⇌ [La(H₂PO₄)(H₂O)₈]²⁺ + H₂O.", "ωB97M-V": 1.4, "PBE0-D3(BJ)": 2.4, "r²SCAN-D4": 1.2}, {"member": "Ce", "note": "[Ce(H₂O)₈]³⁺ + H₂PO₄⁻ ⇌ [Ce(H₂PO₄)(H₂O)₇]²⁺ + H₂O.", "ωB97M-V": 1.8, "PBE0-D3(BJ)": 2.3, "r²SCAN-D4": 1.0}, {"member": "Bi", "note": "[Bi(H₂O)₈]³⁺ + H₂PO₄⁻ ⇌ [Bi(H₂PO₄)(H₂O)₇]²⁺ + H₂O.", "ωB97M-V": 2.8, "PBE0-D3(BJ)": 2.8, "r²SCAN-D4": 2.1}], "agreement": {"margin": 0.5, "all methods": {"on_each_member's_sign": {"agree": 12, "disagree": 1, "too_close_to_tell": 1}, "on_each_pair's_order": {"agree": 58, "disagree": 2, "too_close_to_tell": 31}}, "PBE0-D3(BJ) against ωB97M-V": {"on_each_member's_sign": {"agree": 12, "disagree": 0, "too_close_to_tell": 2}, "on_each_pair's_order": {"agree": 59, "disagree": 1, "too_close_to_tell": 31}, "mean_difference": 0.614, "mean_absolute_difference_as_percent_of_the_mean_size": 27.8, "mean_absolute_difference_in_changes_between_members_as_percent_of_their_mean_size": 65.9}, "r²SCAN-D4 against ωB97M-V": {"on_each_member's_sign": {"agree": 12, "disagree": 1, "too_close_to_tell": 1}, "on_each_pair's_order": {"agree": 62, "disagree": 1, "too_close_to_tell": 28}, "mean_difference": -0.643, "mean_absolute_difference_as_percent_of_the_mean_size": 30.2, "mean_absolute_difference_in_changes_between_members_as_percent_of_their_mean_size": 42.3}, "CCSD(T) against ωB97M-V": {"on_each_member's_sign": {"agree": 4, "disagree": 0}, "on_each_pair's_order": {"agree": 5, "disagree": 0, "too_close_to_tell": 1}, "mean_difference": 0.625, "mean_absolute_difference_as_percent_of_the_mean_size": 21.0, "mean_absolute_difference_in_changes_between_members_as_percent_of_their_mean_size": 5.3}}}, {"quantity": "log₁₀ K of binding, with no outer waters", "methods_and_checks": ["Single points in def2-TZVPD and SMD water, with any CCSD(T) in a local approximation (DLPNO) and near its basis limit, on B3LYP-D4's structures and vibrations of the lowest forms that a learned potential proposed, at 25 °C. Each species' form was chosen by ωB97M-V, allowing for outer waters, and so needn't be its lowest without them, or in another method. Against 553 binding constants that were measured, or follow from measured constants, ωB97M-V's values with no outer waters were 9.3 powers of ten off on average (185% of their mean size), with a mean error of +9.3. The other methods' average misses were: PBE0-D3(BJ) 10.0, r²SCAN-D4 10.1, LC-ωPBE-D3(BJ) 10.4, CCSD(T) 9.1 (on 188). Between like-charged cases that differ only in the ion or the ligand, the 2741 changes were off by 121% of their measured mean size, and 93% of the 1754 of a power of ten or more had the right sign. Within one oxidation state, the 2708 changes were off by 120% of their measured mean size, and 93% of the 1736 of a power of ten or more had the right sign. The check of ωB97M-V, whose marks were 2 powers of ten, 50% and 85%, was missed."], "members": [{"member": "Sc", "note": "[Sc(H₂O)₇]³⁺ + H₂PO₄⁻ ⇌ [Sc(H₂PO₄)(H₂O)₅]²⁺ + 2 H₂O.", "ωB97M-V": 11.3, "PBE0-D3(BJ)": 12.9, "r²SCAN-D4": 11.3, "LC-ωPBE-D3(BJ)": 12.9, "CCSD(T)": 12.0}, {"member": "Ti", "note": "[Ti(H₂O)₆]³⁺ + H₂PO₄⁻ ⇌ [Ti(H₂PO₄)(H₂O)₅]²⁺ + H₂O.", "ωB97M-V": 9.9, "PBE0-D3(BJ)": 10.7, "r²SCAN-D4": 10.6, "LC-ωPBE-D3(BJ)": 10.0}, {"member": "V", "note": "[V(H₂O)₆]³⁺ + H₂PO₄⁻ ⇌ [V(H₂PO₄)(H₂O)₅]²⁺ + H₂O.", "ωB97M-V": 11.3, "PBE0-D3(BJ)": 12.1, "r²SCAN-D4": 12.2, "LC-ωPBE-D3(BJ)": 11.5}, {"member": "Cr", "note": "[Cr(H₂O)₆]³⁺ + H₂PO₄⁻ ⇌ [Cr(H₂PO₄)(H₂O)₅]²⁺ + H₂O.", "ωB97M-V": 11.1, "PBE0-D3(BJ)": 12.0, "r²SCAN-D4": 12.1, "LC-ωPBE-D3(BJ)": 11.4}, {"member": "Mn", "note": "[Mn(H₂O)₆]³⁺ + H₂PO₄⁻ ⇌ [Mn(H₂PO₄)(H₂O)₅]²⁺ + H₂O.", "ωB97M-V": 15.4, "PBE0-D3(BJ)": 16.3, "r²SCAN-D4": 16.7, "LC-ωPBE-D3(BJ)": 15.7}, {"member": "Co", "note": "[Co(H₂O)₆]³⁺ + H₂PO₄⁻ ⇌ [Co(H₂PO₄)(H₂O)₅]²⁺ + H₂O. Its record lists a doubt.", "ωB97M-V": 12.2, "PBE0-D3(BJ)": 13.2, "r²SCAN-D4": 13.4, "LC-ωPBE-D3(BJ)": 12.5, "CCSD(T)": 12.8}, {"member": "Ga", "note": "[Ga(H₂O)₆]³⁺ + H₂PO₄⁻ ⇌ [Ga(H₂PO₄)(H₂O)₅]²⁺ + H₂O.", "ωB97M-V": 11.2, "PBE0-D3(BJ)": 11.9, "r²SCAN-D4": 11.8, "LC-ωPBE-D3(BJ)": 11.6, "CCSD(T)": 11.9}, {"member": "Y", "note": "[Y(H₂O)₈]³⁺ + H₂PO₄⁻ ⇌ [Y(H₂PO₄)(H₂O)₇]²⁺ + H₂O.", "ωB97M-V": 5.8, "PBE0-D3(BJ)": 6.2, "r²SCAN-D4": 6.2, "LC-ωPBE-D3(BJ)": 5.9}, {"member": "Mo", "note": "[Mo(H₂O)₆]³⁺ + H₂PO₄⁻ ⇌ [Mo(H₂PO₄)(H₂O)₅]²⁺ + H₂O.", "ωB97M-V": 10.3, "PBE0-D3(BJ)": 11.1, "r²SCAN-D4": 11.1, "LC-ωPBE-D3(BJ)": 10.5}, {"member": "Ru", "note": "[Ru(H₂O)₆]³⁺ + H₂PO₄⁻ ⇌ [Ru(H₂PO₄)(H₂O)₅]²⁺ + H₂O.", "ωB97M-V": 11.6, "PBE0-D3(BJ)": 12.3, "r²SCAN-D4": 12.7, "LC-ωPBE-D3(BJ)": 11.4}, {"member": "In", "note": "[In(H₂O)₆]³⁺ + H₂PO₄⁻ ⇌ [In(H₂PO₄)(H₂O)₅]²⁺ + H₂O.", "ωB97M-V": 9.4, "PBE0-D3(BJ)": 10.0, "r²SCAN-D4": 10.0, "LC-ωPBE-D3(BJ)": 9.5, "CCSD(T)": 10.0}, {"member": "La", "note": "[La(H₂O)₉]³⁺ + H₂PO₄⁻ ⇌ [La(H₂PO₄)(H₂O)₈]²⁺ + H₂O.", "ωB97M-V": 4.1, "PBE0-D3(BJ)": 4.6, "r²SCAN-D4": 4.5, "LC-ωPBE-D3(BJ)": 4.1}, {"member": "Ce", "note": "[Ce(H₂O)₈]³⁺ + H₂PO₄⁻ ⇌ [Ce(H₂PO₄)(H₂O)₇]²⁺ + H₂O.", "ωB97M-V": 4.9, "PBE0-D3(BJ)": 5.6, "r²SCAN-D4": 5.0, "LC-ωPBE-D3(BJ)": 5.1}, {"member": "Bi", "note": "[Bi(H₂O)₈]³⁺ + H₂PO₄⁻ ⇌ [Bi(H₂PO₄)(H₂O)₇]²⁺ + H₂O.", "ωB97M-V": 6.9, "PBE0-D3(BJ)": 7.4, "r²SCAN-D4": 7.3, "LC-ωPBE-D3(BJ)": 7.1}], "agreement": {"margin": 0.5, "all methods": {"on_each_member's_sign": {"agree": 14, "disagree": 0}, "on_each_pair's_order": {"agree": 76, "disagree": 3, "too_close_to_tell": 12}}, "PBE0-D3(BJ) against ωB97M-V": {"on_each_member's_sign": {"agree": 14, "disagree": 0}, "on_each_pair's_order": {"agree": 78, "disagree": 0, "too_close_to_tell": 13}, "mean_difference": 0.779, "mean_absolute_difference_as_percent_of_the_mean_size": 8.1, "mean_absolute_difference_in_changes_between_members_as_percent_of_their_mean_size": 8.5}, "r²SCAN-D4 against ωB97M-V": {"on_each_member's_sign": {"agree": 14, "disagree": 0}, "on_each_pair's_order": {"agree": 77, "disagree": 0, "too_close_to_tell": 14}, "mean_difference": 0.679, "mean_absolute_difference_as_percent_of_the_mean_size": 7.0, "mean_absolute_difference_in_changes_between_members_as_percent_of_their_mean_size": 13.2}, "LC-ωPBE-D3(BJ) against ωB97M-V": {"on_each_member's_sign": {"agree": 14, "disagree": 0}, "on_each_pair's_order": {"agree": 78, "disagree": 0, "too_close_to_tell": 13}, "mean_difference": 0.271, "mean_absolute_difference_as_percent_of_the_mean_size": 3.1, "mean_absolute_difference_in_changes_between_members_as_percent_of_their_mean_size": 9.9}, "CCSD(T) against ωB97M-V": {"on_each_member's_sign": {"agree": 4, "disagree": 0}, "on_each_pair's_order": {"agree": 5, "disagree": 0, "too_close_to_tell": 1}, "mean_difference": 0.65, "mean_absolute_difference_as_percent_of_the_mean_size": 5.9, "mean_absolute_difference_in_changes_between_members_as_percent_of_their_mean_size": 4.7}}}, {"quantity": "the product's shortest bond from the centre to that ligand, in Å", "methods_and_checks": ["B3LYP-D4 in C-PCM water, with no outer waters. Each species' form was chosen by ωB97M-V, allowing for outer waters, and so needn't be its lowest without them, or in another method."], "members": [{"member": "Sc", "note": "In [Sc(H₂PO₄)(H₂O)₅]²⁺.", "B3LYP-D4": 2.003}, {"member": "Ti", "note": "In [Ti(H₂PO₄)(H₂O)₅]²⁺.", "B3LYP-D4": 1.906}, {"member": "V", "note": "In [V(H₂PO₄)(H₂O)₅]²⁺.", "B3LYP-D4": 1.928}, {"member": "Cr", "note": "In [Cr(H₂PO₄)(H₂O)₅]²⁺.", "B3LYP-D4": 1.921}, {"member": "Mn", "note": "In [Mn(H₂PO₄)(H₂O)₅]²⁺.", "B3LYP-D4": 1.845}, {"member": "Co", "note": "In [Co(H₂PO₄)(H₂O)₅]²⁺.", "B3LYP-D4": 1.882}, {"member": "Ga", "note": "In [Ga(H₂PO₄)(H₂O)₅]²⁺.", "B3LYP-D4": 1.91}, {"member": "Y", "note": "In [Y(H₂PO₄)(H₂O)₇]²⁺.", "B3LYP-D4": 2.289}, {"member": "Mo", "note": "In [Mo(H₂PO₄)(H₂O)₅]²⁺.", "B3LYP-D4": 2.07}, {"member": "Ru", "note": "In [Ru(H₂PO₄)(H₂O)₅]²⁺.", "B3LYP-D4": 2.002}, {"member": "In", "note": "In [In(H₂PO₄)(H₂O)₅]²⁺.", "B3LYP-D4": 2.123}, {"member": "La", "note": "In [La(H₂PO₄)(H₂O)₈]²⁺.", "B3LYP-D4": 2.538}, {"member": "Ce", "note": "In [Ce(H₂PO₄)(H₂O)₇]²⁺.", "B3LYP-D4": 2.389}, {"member": "Bi", "note": "In [Bi(H₂PO₄)(H₂O)₇]²⁺.", "B3LYP-D4": 2.355}]}]}